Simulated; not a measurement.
{"fragment": "CH2CHCHC", "formula": "C4H4", "face": "Co(0001)", "about": "Part of a network of reactions for the thermal atomic layer deposition of Co on itself. The slab was cut from the crystal at rev-vdW-DF2's lattice (a = 2.478, c = 4.003 Å), and is 6.0 Å thick, with its lowest 50% of atoms held. It's a magnet in rev-vdW-DF2, with up to 1.7 μB on an atom, and the learned potentials that proposed its structures take no spin. In rev-vdW-DF2's tests of this slab with Cl, CO and an adatom, a finer k-mesh than the energies' moved an energy of adsorption by up to 0.02 eV (1.2%), a wider cell (where the site was the same) by 0.01 eV (0.7%), and more held layers by 0.02 eV (0.9%), where the percentages are of those energies' mean size. r²SCAN+rVV10 makes the clean slab a stronger magnet than rev-vdW-DF2 does (1.80 μB an atom against 1.67), and can stand apart on it: counted from CH₄ and H₂, it puts a C atom 0.67 eV higher, against at most 0.13 on the pure metals without spin.", "method": "Plane-wave PAW DFT. rev-vdW-DF2 made the structures and vibrations, from starts that learned potentials proposed, and r²SCAN+rVV10, optB88-vdW and RPBE are single points on those structures. optB88-vdW is close kin to rev-vdW-DF2, so their agreement shows little, and RPBE has no dispersion, so it binds large fragments too weakly. A star marks what is adsorbed. Each fragment is alone in its cell on a clean face, where a film that grows is crowded and rough. Energies are electronic, with no zero-point energy unless they say so. The slab is Co64, with its lowest 32 atoms held, in a cell of 0.85 nm² by 22.5 Å, with a dipole correction. Its k-mesh is 2×2 shifted for structures and 3×3 shifted for energies, which are extrapolated from a Gaussian smearing of 0.2 eV. Each energy had a search for lower electronic states. rev-vdW-DF2's also tested for a magnet, and the other methods have spin only where it found one. Free molecules and solids were relaxed in rev-vdW-DF2 too, in cells and meshes of their own, and each method has one cutoff for them and the slab. Atoms count as bonded within 1.22 times the sum of their covalent radii plus 0.1 Å, and hollows of different stacking aren't told apart. Wavenumbers are with the slab held still, so by the reduced mass the stretch of a bond to one of its atoms is too low, by up to about half where that atom is much the lighter.", "search": "The learned potential PET-MAD relaxed 112 starts, which were made by docking it at random sites. It then tried 64 changes to the lowest. Another learned potential relaxed 144 more starts. DFT relaxed 5 of the proposed structures.", "known_errors": ["Against 9 binding energies of H, O and small molecules on Ru, Rh and Ir, derived from measurements, the mean absolute error was 0.33 eV (29% of the mean size) in rev-vdW-DF2, 0.49 (43%) in r²SCAN+rVV10, 0.33 (29%) in optB88-vdW and 0.29 (25%) in RPBE. In rev-vdW-DF2, all of them were too strong. RPBE's error is mostly that of NH₃ and two alkanes, which it binds too weakly or not at all. In rev-vdW-DF2, 7 differences between them of over 0.2 eV (0.61 on average) were 25% off, and 100% had the right sign. So rev-vdW-DF2 missed our pass mark (0.2 eV and 25%, with differences under 50% off and 85% right in sign). Trends between faces are barely tested. No measured case had a halogen, a precursor or a large ligand, or was on Mo or a compound.", "A random 75 early fragments were searched again, about three times as hard and from another seed. In rev-vdW-DF2 that found a state over 0.1 eV lower (3% of a mean formation energy) in 6 of them, by at most 0.8 eV. The larger ones among them had had about 50 to 65 starts on PET-MAD, where later ones have 112."], "first_starts_that_became_something_else_on_PET-MAD": {"CHCH2CHC*": 2, "CH2CHCCH*": 1}, "formation_energy_eV": {"reaction": "4 CH4(g) → CH2CHCHC* + 6 H2(g)", "rev-vdW-DF2": 3.78, "r²SCAN+rVV10": 4.61, "optB88-vdW": 3.87, "RPBE": 5.47, "range": "1.69 eV, 38% of their mean size (0.83 eV without RPBE)", "signs": "agree"}, "in_rev-vdW-DF2": {"bonded": "C to 3 Co; C to 1 Co (×3)", "bonds_to_the_slab_Å": {"C1–Co(s)": [1.85, 1.86, 1.92], "C2–Co(s)": [2.13], "C4–Co(s)": [2.11], "C6–Co(s)": [2.07]}, "own_bonds_Å": {"C1–C2": 1.41, "C2–H3": 1.1, "C2–C4": 1.46, "C4–H5": 1.1, "C4–C6": 1.44, "C6–H7": 1.11, "C6–H8": 1.1}, "bader_charge_e": -0.77, "bader_charges_e": {"C1": -0.53, "C2": -0.08, "H3": 0.05, "C4": -0.1, "H5": 0.04, "C6": -0.23, "H7": 0.03, "H8": 0.04}, "work_function_eV": {"clean": 5.21, "with_it": 4.53}, "d_band_centre_of_the_bonded_atoms_when_clean_eV": -1.39, "moment_of_the_cell_μB": {"clean": 106.89, "with_it": 104.23}, "largest_move_of_a_slab_atom_Å": 0.13, "wavenumbers_cm-1": "105 161 230 289 371 407 437 492 628 709 767 840 888 936 1053 1140 1186 1322 1347 1387 2842 3005 3013 3034", "poses_and_their_eV_above_it_on_the_structures_mesh": [["C to 3 Co; C to 1 Co (×3)", 0.0], ["C to 3 Co; C to 1 Co (×2); C to 2 Co", 0.05], ["C to 3 Co (×2); C to 1 Co (×2)", 0.08], ["C to 3 Co; C to 1 Co (×2); C to 2 Co", 0.11], ["C to 3 Co; C to 1 Co (×2); C to 2 Co", 0.14]], "structure_Å": "C1 0.00 0.00 1.18; C2 0.42 1.05 2.04; H3 -0.28 1.51 2.74; C4 1.82 1.46 2.13; H5 1.98 2.41 2.65; C6 2.98 0.64 1.92; H7 2.86 -0.45 2.08; H8 3.90 1.03 2.37; Co(s) -1.33 -0.70 0.10; Co(s) 1.19 -0.77 -0.04; Co(s) -0.06 1.52 0.02; Co(s) 2.44 1.49 0.12"}, "run_times": ["a search for a fragment's poses with the learned potential PET-MAD (72 atoms): 426 s on 16 vCPUs (AMD EPYC).", "relaxations with a learned potential, and not DFT (72 atoms): 26 s on one shared H100.", "rev-vdW-DF2 relaxation of a slab, 6 runs (64 to 72 atoms): 82 to 683 s each on 16 vCPUs (AMD EPYC, Intel Xeon).", "rev-vdW-DF2 single point on a slab, with a search for lower electronic states, 4 runs (64 to 72 atoms): 138 to 311 s each on 16 vCPUs (AMD EPYC, Intel Xeon).", "r²SCAN+rVV10 single point on a slab, with a search for lower electronic states, 2 runs (64 to 72 atoms): 241 to 787 s each on 16 vCPUs (AMD EPYC, Intel Xeon).", "optB88-vdW single point on a slab, with a search for lower electronic states, 2 runs (64 to 72 atoms): 277 to 494 s each on 16 vCPUs (Intel Xeon).", "RPBE single point on a slab, with a search for lower electronic states, 2 runs (64 to 72 atoms): 124 to 139 s each on 16 vCPUs (AMD EPYC).", "rev-vdW-DF2 force constants of an adsorbate by finite differences in the DFT code, 2 runs (72 atoms): 507 to 1,075 s each on 16 vCPUs (AMD EPYC, Intel Xeon)."]}